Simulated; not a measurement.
{"formula": "La9Ga4", "space_group": "I4/m", "property": "optical response and colour of a metal", "method": {"name": "r²SCAN", "program": "dft", "known_error": "In our tests on 21 metals, its reflectance near 633 nm missed the measured one by 4 percentage points in the median, but by 19 to 28 in copper, TiN and AuAl₂, and in an earlier test by 38 in VN."}, "notes": ["The spectrum is that of independent particles, without local fields or spin–orbit coupling. The free electrons' damping isn't calculated, but taken as 0.1 eV. The transitions between bands are smeared by 0.1 eV, and their lifetimes, which would smooth peaks and dips, are left out.", "A reflectance is a flat surface's at normal incidence, and the colour is that of its mirror reflection in daylight. They and ε are means over polarisations. The film is free-standing and has that mean ε, and the sunlight is AM1.5G. The sphere is far smaller than the wavelength, and a value for a range is a mean over photon energy.", "r²SCAN misplaces the f levels of La, so the transitions from or to them are unreliable.", "The lowest plasmon is taken as the first energy at which ε₁ rises through zero with an ε₂ under 2, or under 5 if that zero is sharp. The strongest peak of energy loss can lie far higher. Over 8 eV ε₁ often grazes zero, so the plasmon can be many eV wide, and another zero could have counted. Its energy hasn't been tested against measurement."], "structure": {"cell": {"a": 12.419, "c": 5.197}, "sites": [["La", "2a", 0, 0, 0], ["La", "8h", 0.1004, 0.3618, 0], ["La", "8h", 0.3103, 0.6115, 0], ["Ga", "8h", 0.1103, 0.7702, 0]], "relaxed_in": "r²SCAN", "starting_structure": "a calculated one, made by putting other elements into a structure from the Materials Project or the Crystallography Open Database and relaxing it with the learned potential PET-OMat"}, "values": {"unscreened_plasma_energy_of_free_electrons_eV": 1.85, "least_unscreened_plasma_energy_over_polarisations_eV": 1.66, "polarisation_of_plasmon_and_onset": "across c", "lowest_plasmon_eV": 11.51, "interband_onset_eV": null, "reflectance_percent": {"450 nm": 62, "550 nm": 62, "633 nm": 61, "650 nm": 61}, "permittivity_at_633_nm": {"ε1": -4.3, "ε2": 27}, "interband_ε2": {"0.5 eV": 68, "0.75 eV": 46, "1 eV": 40, "1.25 eV": 37, "1.5 eV": 33, "2 eV": 26, "3 eV": 11, "5 eV": 5.1}, "plasmonic_quality_−ε1/ε2_at_633_nm": 0.16, "colour_CIELAB": {"L*": 83, "a*": 0, "b*": 0, "C*": 0}, "sunlight_absorbed_by_an_opaque_piece_percent": 38, "daylight_through_a_10_nm_film_percent": 19, "width_of_hyperbolic_range_eV": 0.0, "absorption_of_a_small_sphere_in_water_um2_per_um3": {"400 to 700 nm": 15, "700 to 1350 nm": 4.1}, "mean_interband_ε2_from_800_to_2500_nm": 42}, "ground_state": {"method": "r²SCAN", "program": "dft", "energy_above_hull_meV_per_atom": 4, "magnetic_order": "none"}, "notes_on_the_results": {"notes": ["The free electrons' plasma energy is 1.85 eV (1.9 across c and 1.7 along c). The plasmon is given for light polarised across c, where the crystal conducts best. That polarisation's ε₁ first rises through zero at 0.72 eV, but with an ε₂ of 43 that is too damped to count as a plasmon. The lowest zero that is sharp, or has little loss, is the plasmon at 11.51 eV.", "For light polarised across c, the ε₂ of the transitions between bands is already over 1 at 0.3 eV, the lowest energy that is looked at, so no onset is given. A clear window, in which it stays under 1 just above the plasmon, is looked for only where the plasmon lies under 5 eV.", "At 633 nm, depending on the polarisation, it reflects 63% across c and 58% along c, a contrast of 5 points.", "The absorption of a small sphere of it in water has no strong, clear peak between 0.5 and 5 eV, but rises to 103 μm² per μm³ by 5 eV. The sphere's plasmon needs ε₁ near −3.5 and a small ε₂.", "From 0.38 eV to 0.72 eV, ε₁ is negative for one polarisation and positive for another, and that is the widest of several such stretches. But to count as hyperbolic it has to be larger in size than ε₂ in both, and no such range is 0.05 eV wide. Within that stretch it comes nearest at 0.56 eV, where ε is −9.8 + 64i across c and 27 + 59i along c."]}, "run_times": {"this_property": ["r²SCAN single point with independent-particle optics (13 atoms, 160 k-points, 80-point k-mesh for the optics, 293 bands, k·p interpolation between the k-points): 2.9 min on 4 vCPUs (AMD EPYC)."]}}